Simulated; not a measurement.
{"formula": "KNa4CuO2S", "space_group": "P4/mmm", "property": "Bader charges", "method": {"name": "r²SCAN, with Bader's analysis of the density", "program": "our DFT code", "known_error": "In our tests on over 100 crystals, our DFT code's and VASP's mean charges of an element differed by 0.01 e in the median, and by about 0.3 e at most, in perchlorates, where our DFT code's match a calculation with all the electrons."}, "notes": ["A Bader charge is not an oxidation state: in a salt it's usually smaller, and in an alloy it also counts how the atoms share the space.", "Our own script averages the atoms' charges, and gives any maximum of the density on a bond between two like atoms of a non-metal or metalloid to those atoms.", "The remaining notes are on the crystal's structure and ground state.", "r²SCAN binds monovalent Cu in oxides too weakly against divalent Cu and the metal, by about 0.1 eV for each Cu atom in our test against measurement. So it makes Cu₂O unstable against CuO and Cu, though the real one is stable.", "r²SCAN puts Cu's and Ag's filled d levels too high, so such a compound's gap is typically 0.6 to 1.1 eV too narrow, and can close."], "values": {"mean_charges_e": {"K": 0.75, "Na": 0.85, "Cu": 0.3, "O": -1.41, "S": -1.62}, "mean_basin_volumes_Å3": {"K": 18.1, "Na": 10.5, "Cu": 32.8, "O": 19.5, "S": 43.6}}, "structure": {"cell": {"a": 4.547, "c": 8.668}, "sites": [["K", "1a", 0, 0, 0], ["Na", "4i", 0, 0.5, 0.2484], ["Cu", "1b", 0, 0, 0.5], ["O", "2g", 0, 0, 0.2945], ["S", "1c", 0.5, 0.5, 0]], "relaxed_in": "r²SCAN", "starting_structure": "a calculated one from the Open Quantum Materials Database"}, "ground_state": {"method": "r²SCAN", "program": "our DFT code", "energy_above_hull_meV_per_atom": 24, "magnetic_order": "none"}, "notes_on_the_results": {"notes": ["The basins leave out 2% of the cell, where the density is under 0.001 electrons per bohr³."]}, "run_times": {"this_property": ["Our DFT code, r²SCAN single point with Bader charges (9 atoms, 192 k-points): 14 s on 4 vCPUs (Intel Xeon)."]}}